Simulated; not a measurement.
{"formula": "Sc4Au3Sn", "space_group": "R-3m", "property": "electric field gradients and quadrupole couplings", "method": {"name": "r²SCAN", "program": "dft", "known_error": "These runs use's own PAW data, which differ from the ground state's."}, "notes": ["The gradients are for atoms at rest. Vzz is the tensor's principal value of largest size. A coupling is the size of eQVzz/h, for the isotope's tabulated quadrupole moment Q (Stone, IAEA, INDC(NDS)-0833, 2021). A site's number counts its element's sites in the structure's order.", "Spin–orbit coupling is left out, which can move the gradients at and beside Au and Sn. In our tests it moved some heavy elements' by next to nothing, and Bi's in Bi₂Se₃ by over half."], "caution": "Some of these results are doubtful; see the notes after them.", "values": {"sites": {"Sc1": {"Vzz_1e21_V_per_m2": -0.34, "asymmetry": 0.0, "isotope": "45Sc", "quadrupole_coupling_size_MHz": 1.82, "highest_NQR_line_MHz": 0.389}, "Sc2": {"Vzz_1e21_V_per_m2": 1.23, "asymmetry": 0.0, "isotope": "45Sc", "quadrupole_coupling_size_MHz": 6.56, "highest_NQR_line_MHz": 1.41}, "Au1": {"Vzz_1e21_V_per_m2": -2.87, "asymmetry": 0.0, "Vzz_axis": "along c (towards a neighbouring Sc)", "isotope": "197Au", "quadrupole_coupling_size_MHz": 37.9, "highest_NQR_line_MHz": 19.0}, "Au2": {"Vzz_1e21_V_per_m2": 10.6, "asymmetry": 0.0, "Vzz_axis": "along c (towards a neighbouring Sc)", "isotope": "197Au", "quadrupole_coupling_size_MHz": 141, "highest_NQR_line_MHz": 70.3}, "Sn": {"Vzz_1e21_V_per_m2": 4.34, "asymmetry": 0.0}}}, "structure": {"cell": {"a": 4.808, "c": 24.451}, "sites": [["Sc", "6c", 0, 0, 0.1206], ["Sc", "6c", 0, 0, 0.3732], ["Au", "3a", 0, 0, 0], ["Au", "6c", 0, 0, 0.2594], ["Sn", "3b", 0, 0, 0.5]], "relaxed_in": "r²SCAN", "starting_structure": "a calculated one from the Alexandria database"}, "ground_state": {"method": "r²SCAN", "program": "dft", "energy_above_hull_meV_per_atom": 50, "magnetic_order": "none"}, "notes_on_the_results": {"notes": ["By Löwdin's projections in the DFT code, Au1's d orbitals hold 9.60 electrons, and dxy + dx²−y² − (dxz + dyz)/2 − dz² is 0.00, with z along the axis of Vzz; Au2's d orbitals hold 9.61 electrons, and dxy + dx²−y² − (dxz + dyz)/2 − dz² is 0.00, with z along the axis of Vzz. These counts move charge from anions to cations, so they compare only between sites with like neighbours, and to about 0.03 electron. A positive imbalance makes Vzz more positive, but uneven p orbitals, which aren't counted, often outweigh it.", "The gradient at Au1 and Au2 is less sure than the known error says. Those of linear gold(I) were 11 to 38% too small, and those of square-planar gold(III) up to 1.9 mm/s off, most of all where the measured one is near zero.", "At Sc1, Sc2 and Sn, a coarser mesh of k-points may change the gradient by up to a quarter, or by 0.04 × 10²¹ V/m² where it is small."]}, "run_times": {"this_property": ["r²SCAN single point with electric field gradients (8 atoms, 2,916 k-points): 2.0 min on 4 vCPUs (Intel Xeon).", "r²SCAN single point with electric field gradients on a coarser k-mesh as a check (8 atoms, 1,323 k-points): 66 s on 4 vCPUs (Intel Xeon).", "r²SCAN single point (8 atoms, 500 k-points): 20 s on 4 vCPUs (AMD EPYC).", "Together these used 14 vCPU-minutes."]}}